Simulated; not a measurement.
{"material": "amorphous Si₀.₆Al₀.₄O₁.₁N₀.₄₇ on 4H-SiC", "family": "amorphous insulators on GaN and silicon carbide", "design": {"channel": "4H-SiC", "host": "Si", "guest": "Al", "share": 0.4, "nitrogen": 0.3}, "what": "one periodic stack of amorphous Si₀.₆Al₀.₄O₁.₁N₀.₄₇ and 4H-SiC(0001), with two interfaces", "formula": "Al18C120H24N24O57Si147", "method": "Quenched from the melt with the learned potential PET-MAD, and partly relaxed in r²SCAN with the channel's inner planes held. The barriers use this stack's line-up, HSE06 edges for the channel, and dielectric-dependent PBE0 edges for the vibrating glass. The channel is two mirrored halves, whose backs are capped with hydrogen and face each other across a gap.", "check_against_measurements": {"summary": "Barriers for holes were compared with 18 photoemission values from three groups, mostly of simple oxides on GaN. A change of insulator within one group's values was 0.63 eV off, against 1.03 eV for predicting no change, but among the metal oxides alone it was hardly better than predicting no change. Barriers for electrons failed the same check (1.6 eV off, no better than no change), and oxynitrides, the interface's own dipole and the other properties are unchecked.", "properties": {"barrier for holes": {"bar": "missed, with an error in a change of 0.63 eV, where 0.5 was allowed and predicting no change gives 1.03", "least_change_taken_as_resolved": "0.65 eV"}}, "failed": {"barrier for electrons": "an error in a change of 1.63 eV, against a bar of 0.50 and 1.60 for predicting no change"}}, "known_limit": "Against 12 measured cases on GaN and SiC, ten of this method's conduction edges were within about 0.8 eV, as often high as low. MgO's was about 3 eV too low, and that of an oxide of Al and Ti 1.5 eV too high. So a change in the barrier for electrons between insulators was no better than predicting none.", "caveats": ["By our own rule, a cell is partly crystallised if its cations' strongest Bragg peak is over half a perfect crystal's. Glassy ones have 0.15 to 0.4 of it, and some lie between.", "The hybrid's gaps of these glasses can miss those of real films by about 2 eV either way. Silica's is 9.9 eV against a measured 8.9 (Afanas'ev and Stesmans, 2000), and MgO's barriers on GaN are 2.3 eV for holes and 0.1 for electrons, against a measured 1.2 and 2.8 (Supardan and colleagues, 2019)."], "against_photoemission": "This very pair wasn't compared. In the check's SiO₂ on 4H-SiC, the insulator's conduction edge over the channel's valence edge is 0.13 eV above one group's measured value, and the barrier for holes is 0.88 eV above one group's measured value. Nitrogen moves the valence edge, and this design may miss by another amount.", "quench_ps": 13.8, "partly_crystallised": false, "strongest_bragg_peak_of_the_cations": 0.273, "barriers_ev": {"electrons": 1.725, "holes": 1.42}, "r2scan_gap_at_one_k_point_ev": 2.174, "largest_force_left_ev_angstrom": 0.082, "structure_from_learned_potential": {"lattice_angstrom": [[9.228, 5.328, 0.0], [-9.228, 5.328, 0.0], [0.0, 0.0, 44.652]], "sites_fractional": [["Si", 0.9999, 0.5021, 0.6117], ["Si", 0.1655, 0.8432, 0.613], ["Si", 0.0031, 0.0102, 0.6152], ["Si", 0.1613, 0.3331, 0.6132], ["Si", 0.3224, 0.6657, 0.616], ["Si", 0.3359, 0.1707, 0.6123], ["Si", 0.4985, 0.5019, 0.6139], ["Si", 0.6607, 0.8368, 0.62], ["Si", 0.4949, 0.0018, 0.613], ["Si", 0.6651, 0.3392, 0.6116], ["Si", 0.8436, 0.6761, 0.6118], ["Si", 0.8289, 0.1731, 0.6135], ["C", 0.1639, 0.6725, 0.5996], ["C", 0.3323, 0.0031, 0.598], ["C", 0.168, 0.1705, 0.5993], ["C", 0.3302, 0.5027, 0.6009], ["C", 0.4964, 0.8326, 0.6025], ["C", 0.4992, 0.3377, 0.5988], ["C", 0.6697, 0.674, 0.602], ["C", 0.8293, 0.0025, 0.603], ["C", 0.662, 0.1687, 0.5989], ["C", 0.8343, 0.5051, 0.5984], ["C", 0.0018, 0.8438, 0.5988], ["C", 0.9973, 0.3342, 0.5981], ["Si", 0.1666, 0.6679, 0.5573], ["Si", 0.333, 0.0001, 0.5566], ["Si", 0.1667, 0.167, 0.5572], ["Si", 0.3326, 0.5006, 0.558], ["Si", 0.4997, 0.8325, 0.5586], ["Si", 0.4997, 0.334, 0.5569], ["Si", 0.6673, 0.669, 0.5583], ["Si", 0.8319, 0.9996, 0.5587], ["Si", 0.6657, 0.1667, 0.557], ["Si", 0.8335, 0.5009, 0.5566], ["Si", 0.0005, 0.8356, 0.5569], ["Si", 0.9995, 0.3331, 0.5567], ["C", 0.1667, 0.5, 0.5434], ["C", 0.3333, 0.8333, 0.5434], ["C", 0.1667, 1.0, 0.5434], ["C", 0.3333, 0.3333, 0.5434], ["C", 0.5, 0.6667, 0.5434], ["C", 0.5, 0.1667, 0.5434], ["C", 0.6667, 0.5, 0.5434], ["C", 0.8333, 0.8333, 0.5434], ["C", 0.6667, 1.0, 0.5434], ["C", 0.8333, 0.3333, 0.5434], ["C", 0.0, 0.6667, 0.5434], ["C", 0.0, 0.1667, 0.5434], ["Si", 0.1667, 0.5, 0.5009], ["Si", 0.3333, 0.8333, 0.5009], ["Si", 0.1667, 1.0, 0.5009], ["Si", 0.3333, 0.3333, 0.5009], ["Si", 0.5, 0.6667, 0.5009], ["Si", 0.5, 0.1667, 0.5009], ["Si", 0.6667, 0.5, 0.5009], ["Si", 0.8333, 0.8333, 0.5009], ["Si", 0.6667, 1.0, 0.5009], ["Si", 0.8333, 0.3333, 0.5009], ["Si", 0.0, 0.6667, 0.5009], ["Si", 0.0, 0.1667, 0.5009], ["C", 0.1667, 0.6667, 0.4868], ["C", 0.3333, 0.0, 0.4868], ["C", 0.1667, 0.1667, 0.4868], ["C", 0.3333, 0.5, 0.4868], ["C", 0.5, 0.8333, 0.4868], ["C", 0.5, 0.3333, 0.4868], ["C", 0.6667, 0.6667, 0.4868], ["C", 0.8333, 0.0, 0.4868], ["C", 0.6667, 0.1667, 0.4868], ["C", 0.8333, 0.5, 0.4868], ["C", 0.0, 0.8333, 0.4868], ["C", 0.0, 0.3333, 0.4868], ["Si", 0.1667, 0.6667, 0.4445], ["Si", 0.3333, 0.0, 0.4445], ["Si", 0.1667, 0.1667, 0.4445], ["Si", 0.3333, 0.5, 0.4445], ["Si", 0.5, 0.8333, 0.4445], ["Si", 0.5, 0.3333, 0.4445], ["Si", 0.6667, 0.6667, 0.4445], ["Si", 0.8333, 0.0, 0.4445], ["Si", 0.6667, 0.1667, 0.4445], ["Si", 0.8333, 0.5, 0.4445], ["Si", 0.0, 0.8333, 0.4445], ["Si", 0.0, 0.3333, 0.4445], ["C", 1.0, 0.5, 0.4306], ["C", 0.1667, 0.8333, 0.4306], ["C", 0.0, 0.0, 0.4306], ["C", 0.1667, 0.3333, 0.4306], ["C", 0.3333, 0.6667, 0.4306], ["C", 0.3333, 0.1667, 0.4306], ["C", 0.5, 0.5, 0.4306], ["C", 0.6667, 0.8333, 0.4306], ["C", 0.5, 1.0, 0.4306], ["C", 0.6667, 0.3333, 0.4306], ["C", 0.8333, 0.6667, 0.4306], ["C", 0.8333, 0.1667, 0.4306], ["Si", 1.0, 0.5, 0.3882], ["Si", 0.1667, 0.8333, 0.3882], ["Si", 0.0, 0.0, 0.3882], ["Si", 0.1667, 0.3333, 0.3882], ["Si", 0.3333, 0.6667, 0.3882], ["Si", 0.3333, 0.1667, 0.3882], ["Si", 0.5, 0.5, 0.3882], ["Si", 0.6667, 0.8333, 0.3882], ["Si", 0.5, 1.0, 0.3882], ["Si", 0.6667, 0.3333, 0.3882], ["Si", 0.8333, 0.6667, 0.3882], ["Si", 0.8333, 0.1667, 0.3882], ["C", 0.1667, 0.6667, 0.374], ["C", 0.3333, 0.0, 0.374], ["C", 0.1667, 0.1667, 0.374], ["C", 0.3333, 0.5, 0.374], ["C", 0.5, 0.8333, 0.374], ["C", 0.5, 0.3333, 0.374], ["C", 0.6667, 0.6667, 0.374], ["C", 0.8333, 0.0, 0.374], ["C", 0.6667, 0.1667, 0.374], ["C", 0.8333, 0.5, 0.374], ["C", 0.0, 0.8333, 0.374], ["C", 0.0, 0.3333, 0.374], ["H", 0.1667, 0.6667, 0.3501], ["H", 0.3333, 0.0, 0.3501], ["H", 0.1667, 0.1667, 0.3501], ["H", 0.3333, 0.5, 0.3501], ["H", 0.5, 0.8333, 0.3501], ["H", 0.5, 0.3333, 0.3501], ["H", 0.6667, 0.6667, 0.3501], ["H", 0.8333, 0.0, 0.3501], ["H", 0.6667, 0.1667, 0.3501], ["H", 0.8333, 0.5, 0.3501], ["H", 0.0, 0.8333, 0.3501], ["H", 0.0, 0.3333, 0.3501], ["Si", 0.0046, 0.5106, 0.0002], ["Si", 0.1764, 0.8411, 0.9997], ["Si", 0.0094, 0.0015, 0.9983], ["Si", 0.1696, 0.3357, 0.0048], ["Si", 0.3433, 0.6723, 0.998], ["Si", 0.3394, 0.1758, 0.0003], ["Si", 0.5007, 0.5024, 0.0033], ["Si", 0.6773, 0.8427, 0.9995], ["Si", 0.5103, 0.0058, 0.0008], ["Si", 0.67, 0.338, 0.9999], ["Si", 0.8256, 0.663, 0.995], ["Si", 0.8405, 0.173, 0.0023], ["C", 0.1761, 0.6751, 0.0129], ["C", 0.3408, 0.0081, 0.0133], ["C", 0.1704, 0.1676, 0.015], ["C", 0.3354, 0.505, 0.0154], ["C", 0.5065, 0.8373, 0.014], ["C", 0.5038, 0.3367, 0.0151], ["C", 0.669, 0.671, 0.0133], ["C", 0.8447, 0.0058, 0.0146], ["C", 0.672, 0.173, 0.0149], ["C", 0.8349, 0.5057, 0.0132], ["C", 0.0007, 0.8306, 0.0112], ["C", 0.0052, 0.3418, 0.0151], ["Si", 0.1687, 0.6687, 0.0559], ["Si", 0.3347, 0.0015, 0.0562], ["Si", 0.1665, 0.1657, 0.057], ["Si", 0.3338, 0.5018, 0.0573], ["Si", 0.501, 0.8336, 0.0561], ["Si", 0.5005, 0.3332, 0.057], ["Si", 0.6679, 0.668, 0.056], ["Si", 0.8357, 0.0006, 0.0564], ["Si", 0.6673, 0.1678, 0.0568], ["Si", 0.8334, 0.5017, 0.0558], ["Si", 0.999, 0.8317, 0.0552], ["Si", 0.0003, 0.3347, 0.0571], ["C", 0.1667, 0.5, 0.0704], ["C", 0.3333, 0.8333, 0.0704], ["C", 0.1667, 1.0, 0.0704], ["C", 0.3333, 0.3333, 0.0704], ["C", 0.5, 0.6667, 0.0704], ["C", 0.5, 0.1667, 0.0704], ["C", 0.6667, 0.5, 0.0704], ["C", 0.8333, 0.8333, 0.0704], ["C", 0.6667, 1.0, 0.0704], ["C", 0.8333, 0.3333, 0.0704], ["C", 0.0, 0.6667, 0.0704], ["C", 0.0, 0.1667, 0.0704], ["Si", 0.1667, 0.5, 0.1128], ["Si", 0.3333, 0.8333, 0.1128], ["Si", 0.1667, 1.0, 0.1128], ["Si", 0.3333, 0.3333, 0.1128], ["Si", 0.5, 0.6667, 0.1128], ["Si", 0.5, 0.1667, 0.1128], ["Si", 0.6667, 0.5, 0.1128], ["Si", 0.8333, 0.8333, 0.1128], ["Si", 0.6667, 1.0, 0.1128], ["Si", 0.8333, 0.3333, 0.1128], ["Si", 0.0, 0.6667, 0.1128], ["Si", 0.0, 0.1667, 0.1128], ["C", 0.1667, 0.6667, 0.1269], ["C", 0.3333, 0.0, 0.1269], ["C", 0.1667, 0.1667, 0.1269], ["C", 0.3333, 0.5, 0.1269], ["C", 0.5, 0.8333, 0.1269], ["C", 0.5, 0.3333, 0.1269], ["C", 0.6667, 0.6667, 0.1269], ["C", 0.8333, 0.0, 0.1269], ["C", 0.6667, 0.1667, 0.1269], ["C", 0.8333, 0.5, 0.1269], ["C", 0.0, 0.8333, 0.1269], ["C", 0.0, 0.3333, 0.1269], ["Si", 0.1667, 0.6667, 0.1692], ["Si", 0.3333, 0.0, 0.1692], ["Si", 0.1667, 0.1667, 0.1692], ["Si", 0.3333, 0.5, 0.1692], ["Si", 0.5, 0.8333, 0.1692], ["Si", 0.5, 0.3333, 0.1692], ["Si", 0.6667, 0.6667, 0.1692], ["Si", 0.8333, 0.0, 0.1692], ["Si", 0.6667, 0.1667, 0.1692], ["Si", 0.8333, 0.5, 0.1692], ["Si", 0.0, 0.8333, 0.1692], ["Si", 0.0, 0.3333, 0.1692], ["C", 1.0, 0.5, 0.1831], ["C", 0.1667, 0.8333, 0.1831], ["C", 0.0, 0.0, 0.1831], ["C", 0.1667, 0.3333, 0.1831], ["C", 0.3333, 0.6667, 0.1831], ["C", 0.3333, 0.1667, 0.1831], ["C", 0.5, 0.5, 0.1831], ["C", 0.6667, 0.8333, 0.1831], ["C", 0.5, 1.0, 0.1831], ["C", 0.6667, 0.3333, 0.1831], ["C", 0.8333, 0.6667, 0.1831], ["C", 0.8333, 0.1667, 0.1831], ["Si", 1.0, 0.5, 0.2256], ["Si", 0.1667, 0.8333, 0.2256], ["Si", 0.0, 0.0, 0.2256], ["Si", 0.1667, 0.3333, 0.2256], ["Si", 0.3333, 0.6667, 0.2256], ["Si", 0.3333, 0.1667, 0.2256], ["Si", 0.5, 0.5, 0.2256], ["Si", 0.6667, 0.8333, 0.2256], ["Si", 0.5, 1.0, 0.2256], ["Si", 0.6667, 0.3333, 0.2256], ["Si", 0.8333, 0.6667, 0.2256], ["Si", 0.8333, 0.1667, 0.2256], ["C", 0.1667, 0.6667, 0.2397], ["C", 0.3333, 0.0, 0.2397], ["C", 0.1667, 0.1667, 0.2397], ["C", 0.3333, 0.5, 0.2397], ["C", 0.5, 0.8333, 0.2397], ["C", 0.5, 0.3333, 0.2397], ["C", 0.6667, 0.6667, 0.2397], ["C", 0.8333, 0.0, 0.2397], ["C", 0.6667, 0.1667, 0.2397], ["C", 0.8333, 0.5, 0.2397], ["C", 0.0, 0.8333, 0.2397], ["C", 0.0, 0.3333, 0.2397], ["H", 0.1667, 0.6667, 0.2636], ["H", 0.3333, 0.0, 0.2636], ["H", 0.1667, 0.1667, 0.2636], ["H", 0.3333, 0.5, 0.2636], ["H", 0.5, 0.8333, 0.2636], ["H", 0.5, 0.3333, 0.2636], ["H", 0.6667, 0.6667, 0.2636], ["H", 0.8333, 0.0, 0.2636], ["H", 0.6667, 0.1667, 0.2636], ["H", 0.8333, 0.5, 0.2636], ["H", 0.0, 0.8333, 0.2636], ["H", 0.0, 0.3333, 0.2636], ["O", 0.1376, 0.3143, 0.6492], ["O", 0.818, 0.3424, 0.6975], ["O", 0.7228, 0.522, 0.7431], ["O", 0.4895, 0.004, 0.8162], ["N", 0.1021, 0.7002, 0.913], ["Al", 0.2187, 0.1821, 0.7749], ["O", 0.8153, 0.1965, 0.6497], ["O", 0.3526, 0.0146, 0.6989], ["O", 0.7107, 0.5762, 0.6932], ["O", 0.0282, 0.4115, 0.9161], ["O", 0.5408, 0.0128, 0.9645], ["Al", 0.2545, 0.1863, 0.8344], ["N", 0.1673, 0.8741, 0.6513], ["O", 0.7723, 0.0019, 0.8673], ["Al", 0.317, 0.5848, 0.8671], ["O", 0.8443, 0.8011, 0.7624], ["Si", 0.3348, 0.0125, 0.6632], ["Al", 0.2175, 0.9181, 0.7734], ["Si", 0.6936, 0.0851, 0.8828], ["N", 0.232, 0.0033, 0.9086], ["Al", 0.576, 0.4472, 0.716], ["O", 0.7662, 0.2135, 0.7457], ["O", 0.6845, 0.9638, 0.7686], ["O", 0.1838, 0.3053, 0.754], ["N", 0.8825, 0.4472, 0.8328], ["O", 0.658, 0.3478, 0.9635], ["O", 0.8919, 0.8906, 0.904], ["O", 0.4459, 0.749, 0.7166], ["Al", 0.8063, 0.7061, 0.7254], ["Si", 0.6289, 0.0417, 0.7457], ["O", 0.7894, 0.5978, 0.8137], ["O", 0.3203, 0.4371, 0.9225], ["Si", 0.0214, 0.7695, 0.675], ["Si", 0.1985, 0.0159, 0.9453], ["O", 0.9404, 0.2178, 0.8176], ["O", 0.0456, 0.9952, 0.9611], ["Si", 0.4867, 0.6425, 0.7409], ["O", 0.5836, 0.6814, 0.9194], ["O", 0.6694, 0.7651, 0.7196], ["Al", 0.1043, 0.8269, 0.8856], ["O", 0.9626, 0.1651, 0.6964], ["O", 0.5159, 0.5049, 0.6497], ["O", 0.2238, 0.2306, 0.6947], ["Si", 0.51, 0.4175, 0.8784], ["Si", 0.7221, 0.8413, 0.7789], ["N", 0.7853, 0.6433, 0.9562], ["O", 0.2487, 0.0721, 0.7458], ["O", 0.0485, 0.0626, 0.7897], ["O", 0.2116, 0.875, 0.9618], ["Si", 0.8331, 0.5663, 0.8496], ["Si", 0.9503, 0.0622, 0.8178], ["Si", 0.6944, 0.025, 0.9517], ["Al", 0.2458, 0.3786, 0.7166], ["Al", 0.6755, 0.6513, 0.6632], ["O", 0.267, 0.9288, 0.8582], ["Si", 0.4009, 0.1044, 0.7296], ["N", 0.6325, 0.2966, 0.7896], ["O", 0.8197, 0.4757, 0.916], ["O", 0.6859, 0.3516, 0.6481], ["Al", 0.8232, 0.1857, 0.7078], ["O", 0.5747, 0.6889, 0.7733], ["N", 0.1149, 0.4293, 0.8596], ["Al", 0.0087, 0.333, 0.9523], ["N", 0.3518, 0.6741, 0.9592], ["N", 0.6502, 0.8135, 0.66], ["O", 0.8235, 0.2545, 0.8789], ["Al", 0.2355, 0.438, 0.7825], ["N", 0.3936, 0.238, 0.8666], ["O", 0.469, 0.9961, 0.6495], ["N", 0.7055, 0.8774, 0.9623], ["Al", 0.2639, 0.7446, 0.9339], ["Si", 0.327, 0.3449, 0.9505], ["Si", 0.3699, 0.0799, 0.8814], ["O", 0.8941, 0.4837, 0.7733], ["O", 0.9597, 0.8174, 0.7026], ["Si", 0.42, 0.619, 0.929], ["O", 0.4684, 0.4764, 0.9671], ["Si", 0.8259, 0.3494, 0.662], ["N", 0.6513, 0.0124, 0.7089], ["O", 0.3702, 0.748, 0.8463], ["N", 0.011, 0.5043, 0.9628], ["Si", 0.1368, 0.5633, 0.6744], ["O", 0.0671, 0.7871, 0.7985], ["N", 0.048, 0.0664, 0.8496], ["O", 0.5375, 0.2687, 0.7241], ["O", 0.3507, 0.1609, 0.6488], ["O", 0.3413, 0.674, 0.904], ["N", 0.9896, 0.4842, 0.6498], ["Si", 0.6084, 0.8468, 0.6962], ["O", 0.2678, 0.3248, 0.8076], ["Si", 0.7822, 0.4395, 0.802], ["N", 0.4745, 0.0448, 0.7575], ["Si", 0.9844, 0.5418, 0.9272], ["O", 0.0884, 0.6754, 0.69], ["Al", 0.253, 0.6627, 0.7298], ["O", 0.6745, 0.4867, 0.8642], ["N", 0.1722, 0.4987, 0.7053], ["Si", 0.085, 0.1794, 0.6736], ["Si", 0.0092, 0.3895, 0.8282], ["O", 0.9563, 0.7161, 0.8624], ["N", 0.3149, 0.1023, 0.8005], ["O", 0.4344, 0.5107, 0.868], ["O", 0.0201, 0.034, 0.6518], ["Al", 0.9044, 0.7899, 0.8], ["Al", 0.7247, 0.3578, 0.7491], ["O", 0.118, 0.4953, 0.8003], ["Si", 0.6956, 0.4735, 0.9381], ["N", 0.3231, 0.1857, 0.9603], ["Al", 0.76, 0.7859, 0.9337], ["N", 0.5153, 0.0403, 0.8752], ["O", 0.6818, 0.0342, 0.9168], ["Si", 0.4854, 0.1271, 0.7938], ["O", 0.8692, 0.6976, 0.6495], ["N", 0.1934, 0.756, 0.7541], ["O", 0.554, 0.4127, 0.9149], ["N", 0.4394, 0.4853, 0.7246], ["N", 0.8441, 0.1774, 0.9642], ["O", 0.3253, 0.5938, 0.7595], ["Al", 0.0737, 0.6307, 0.7812], ["O", 0.0057, 0.178, 0.8995], ["Si", 0.9968, 0.3152, 0.8856], ["Si", 0.4154, 0.9152, 0.8468], ["Si", 0.9302, 0.0222, 0.8802], ["O", 0.2825, 0.6476, 0.652], ["O", 0.1682, 0.3268, 0.9665], ["N", 0.8059, 0.8871, 0.8127]]}, "structure_after_r2scan": {"lattice_angstrom": [[9.228, 5.328, 0.0], [-9.228, 5.328, 0.0], [0.0, 0.0, 44.652]], "sites_fractional": [["Si", 0.998, 0.4973, 0.6118], ["Si", 0.1633, 0.8381, 0.6128], ["Si", 0.0009, 0.0054, 0.6148], ["Si", 0.1597, 0.3281, 0.6131], ["Si", 0.3209, 0.6609, 0.6158], ["Si", 0.3342, 0.1661, 0.6124], ["Si", 0.4965, 0.4969, 0.6138], ["Si", 0.6589, 0.831, 0.6198], ["Si", 0.4934, 0.9976, 0.6129], ["Si", 0.6636, 0.3348, 0.6115], ["Si", 0.8417, 0.6711, 0.6118], ["Si", 0.8272, 0.1687, 0.6132], ["C", 0.1624, 0.6683, 0.5995], ["C", 0.3306, 0.999, 0.5979], ["C", 0.1668, 0.1664, 0.5993], ["C", 0.3287, 0.4985, 0.6009], ["C", 0.4948, 0.8286, 0.6024], ["C", 0.4974, 0.3333, 0.5988], ["C", 0.668, 0.6693, 0.6018], ["C", 0.8276, 0.9985, 0.6028], ["C", 0.6603, 0.1645, 0.5988], ["C", 0.8328, 0.5011, 0.5983], ["C", 0.9995, 0.8392, 0.5988], ["C", 0.9963, 0.3305, 0.5981], ["Si", 0.1662, 0.6672, 0.5574], ["Si", 0.3327, 0.9996, 0.5566], ["Si", 0.1667, 0.1665, 0.5573], ["Si", 0.3323, 0.4997, 0.558], ["Si", 0.4995, 0.8319, 0.5586], ["Si", 0.4993, 0.3331, 0.5569], ["Si", 0.6673, 0.6682, 0.5583], ["Si", 0.8316, 0.999, 0.5587], ["Si", 0.6653, 0.166, 0.557], ["Si", 0.8334, 0.5004, 0.5567], ["Si", 0.0003, 0.835, 0.557], ["Si", 0.9994, 0.3325, 0.5568], ["C", 0.1667, 0.5, 0.5434], ["C", 0.3333, 0.8333, 0.5434], ["C", 0.1667, 1.0, 0.5434], ["C", 0.3333, 0.3333, 0.5434], ["C", 0.5, 0.6667, 0.5434], ["C", 0.5, 0.1667, 0.5434], ["C", 0.6667, 0.5, 0.5434], ["C", 0.8333, 0.8333, 0.5434], ["C", 0.6667, 1.0, 0.5434], ["C", 0.8333, 0.3333, 0.5434], ["C", 0.0, 0.6667, 0.5434], ["C", 0.0, 0.1667, 0.5434], ["Si", 0.1667, 0.5, 0.5009], ["Si", 0.3333, 0.8333, 0.5009], ["Si", 0.1667, 1.0, 0.5009], ["Si", 0.3333, 0.3333, 0.5009], ["Si", 0.5, 0.6667, 0.5009], ["Si", 0.5, 0.1667, 0.5009], ["Si", 0.6667, 0.5, 0.5009], ["Si", 0.8333, 0.8333, 0.5009], ["Si", 0.6667, 1.0, 0.5009], ["Si", 0.8333, 0.3333, 0.5009], ["Si", 0.0, 0.6667, 0.5009], ["Si", 0.0, 0.1667, 0.5009], ["C", 0.1667, 0.6667, 0.4868], ["C", 0.3333, 0.0, 0.4868], ["C", 0.1667, 0.1667, 0.4868], ["C", 0.3333, 0.5, 0.4868], ["C", 0.5, 0.8333, 0.4868], ["C", 0.5, 0.3333, 0.4868], ["C", 0.6667, 0.6667, 0.4868], ["C", 0.8333, 0.0, 0.4868], ["C", 0.6667, 0.1667, 0.4868], ["C", 0.8333, 0.5, 0.4868], ["C", 0.0, 0.8333, 0.4868], ["C", 0.0, 0.3333, 0.4868], ["Si", 0.1667, 0.6667, 0.4445], ["Si", 0.3333, 0.0, 0.4445], ["Si", 0.1667, 0.1667, 0.4445], ["Si", 0.3333, 0.5, 0.4445], ["Si", 0.5, 0.8333, 0.4445], ["Si", 0.5, 0.3333, 0.4445], ["Si", 0.6667, 0.6667, 0.4445], ["Si", 0.8333, 0.0, 0.4445], ["Si", 0.6667, 0.1667, 0.4445], ["Si", 0.8333, 0.5, 0.4445], ["Si", 0.0, 0.8333, 0.4445], ["Si", 0.0, 0.3333, 0.4445], ["C", 1.0, 0.5, 0.4306], ["C", 0.1667, 0.8333, 0.4306], ["C", 0.0, 0.0, 0.4306], ["C", 0.1667, 0.3333, 0.4306], ["C", 0.3333, 0.6667, 0.4306], ["C", 0.3333, 0.1667, 0.4306], ["C", 0.5, 0.5, 0.4306], ["C", 0.6667, 0.8333, 0.4306], ["C", 0.5, 1.0, 0.4306], ["C", 0.6667, 0.3333, 0.4306], ["C", 0.8333, 0.6667, 0.4306], ["C", 0.8333, 0.1667, 0.4306], ["Si", 1.0, 0.5, 0.3882], ["Si", 0.1667, 0.8333, 0.3882], ["Si", 0.0, 0.0, 0.3882], ["Si", 0.1667, 0.3333, 0.3882], ["Si", 0.3333, 0.6667, 0.3882], ["Si", 0.3333, 0.1667, 0.3882], ["Si", 0.5, 0.5, 0.3882], ["Si", 0.6667, 0.8333, 0.3882], ["Si", 0.5, 1.0, 0.3882], ["Si", 0.6667, 0.3333, 0.3882], ["Si", 0.8333, 0.6667, 0.3882], ["Si", 0.8333, 0.1667, 0.3882], ["C", 0.1667, 0.6667, 0.374], ["C", 0.3333, 0.0, 0.374], ["C", 0.1667, 0.1667, 0.374], ["C", 0.3333, 0.5, 0.374], ["C", 0.5, 0.8333, 0.374], ["C", 0.5, 0.3333, 0.374], ["C", 0.6667, 0.6667, 0.374], ["C", 0.8333, 0.0, 0.374], ["C", 0.6667, 0.1667, 0.374], ["C", 0.8333, 0.5, 0.374], ["C", 0.0, 0.8333, 0.374], ["C", 0.0, 0.3333, 0.374], ["H", 0.1667, 0.6667, 0.3501], ["H", 0.3333, 0.0, 0.3501], ["H", 0.1667, 0.1667, 0.3501], ["H", 0.3333, 0.5, 0.3501], ["H", 0.5, 0.8333, 0.3501], ["H", 0.5, 0.3333, 0.3501], ["H", 0.6667, 0.6667, 0.3501], ["H", 0.8333, 0.0, 0.3501], ["H", 0.6667, 0.1667, 0.3501], ["H", 0.8333, 0.5, 0.3501], ["H", 0.0, 0.8333, 0.3501], ["H", 0.0, 0.3333, 0.3501], ["Si", 0.0021, 0.505, 1.0], ["Si", 0.1736, 0.8361, 0.9998], ["Si", 0.0073, 0.9971, 0.9982], ["Si", 0.1679, 0.3313, 0.0046], ["Si", 0.3413, 0.6679, 0.9978], ["Si", 0.3372, 0.1703, 0.0002], ["Si", 0.4978, 0.4973, 0.0031], ["Si", 0.6748, 0.8374, 0.9996], ["Si", 0.5082, 0.0012, 0.0007], ["Si", 0.6675, 0.3334, 0.0001], ["Si", 0.8225, 0.6574, 0.995], ["Si", 0.8371, 0.1674, 0.0022], ["C", 0.1734, 0.6702, 0.0128], ["C", 0.3388, 0.0033, 0.0132], ["C", 0.1686, 0.1638, 0.015], ["C", 0.3334, 0.5008, 0.0154], ["C", 0.5042, 0.8331, 0.0141], ["C", 0.5019, 0.3325, 0.0151], ["C", 0.6665, 0.6661, 0.0133], ["C", 0.8424, 0.0013, 0.0146], ["C", 0.6695, 0.1689, 0.015], ["C", 0.8333, 0.501, 0.0132], ["C", 0.9984, 0.8265, 0.0113], ["C", 0.003, 0.3368, 0.015], ["Si", 0.1683, 0.6679, 0.0558], ["Si", 0.3347, 0.001, 0.0562], ["Si", 0.1663, 0.1651, 0.0569], ["Si", 0.3335, 0.5013, 0.0571], ["Si", 0.5006, 0.8328, 0.0561], ["Si", 0.5001, 0.3325, 0.0569], ["Si", 0.6673, 0.6671, 0.056], ["Si", 0.8356, 0.0, 0.0564], ["Si", 0.6669, 0.1672, 0.0567], ["Si", 0.8332, 0.501, 0.0557], ["Si", 0.9984, 0.8309, 0.0552], ["Si", 0.0, 0.3339, 0.057], ["C", 0.1667, 0.5, 0.0704], ["C", 0.3333, 0.8333, 0.0704], ["C", 0.1667, 1.0, 0.0704], ["C", 0.3333, 0.3333, 0.0704], ["C", 0.5, 0.6667, 0.0704], ["C", 0.5, 0.1667, 0.0704], ["C", 0.6667, 0.5, 0.0704], ["C", 0.8333, 0.8333, 0.0704], ["C", 0.6667, 1.0, 0.0704], ["C", 0.8333, 0.3333, 0.0704], ["C", 0.0, 0.6667, 0.0704], ["C", 0.0, 0.1667, 0.0704], ["Si", 0.1667, 0.5, 0.1128], ["Si", 0.3333, 0.8333, 0.1128], ["Si", 0.1667, 1.0, 0.1128], ["Si", 0.3333, 0.3333, 0.1128], ["Si", 0.5, 0.6667, 0.1128], ["Si", 0.5, 0.1667, 0.1128], ["Si", 0.6667, 0.5, 0.1128], ["Si", 0.8333, 0.8333, 0.1128], ["Si", 0.6667, 1.0, 0.1128], ["Si", 0.8333, 0.3333, 0.1128], ["Si", 0.0, 0.6667, 0.1128], ["Si", 0.0, 0.1667, 0.1128], ["C", 0.1667, 0.6667, 0.1269], ["C", 0.3333, 0.0, 0.1269], ["C", 0.1667, 0.1667, 0.1269], ["C", 0.3333, 0.5, 0.1269], ["C", 0.5, 0.8333, 0.1269], ["C", 0.5, 0.3333, 0.1269], ["C", 0.6667, 0.6667, 0.1269], ["C", 0.8333, 0.0, 0.1269], ["C", 0.6667, 0.1667, 0.1269], ["C", 0.8333, 0.5, 0.1269], ["C", 0.0, 0.8333, 0.1269], ["C", 0.0, 0.3333, 0.1269], ["Si", 0.1667, 0.6667, 0.1692], ["Si", 0.3333, 0.0, 0.1692], ["Si", 0.1667, 0.1667, 0.1692], ["Si", 0.3333, 0.5, 0.1692], ["Si", 0.5, 0.8333, 0.1692], ["Si", 0.5, 0.3333, 0.1692], ["Si", 0.6667, 0.6667, 0.1692], ["Si", 0.8333, 0.0, 0.1692], ["Si", 0.6667, 0.1667, 0.1692], ["Si", 0.8333, 0.5, 0.1692], ["Si", 0.0, 0.8333, 0.1692], ["Si", 0.0, 0.3333, 0.1692], ["C", 1.0, 0.5, 0.1831], ["C", 0.1667, 0.8333, 0.1831], ["C", 0.0, 0.0, 0.1831], ["C", 0.1667, 0.3333, 0.1831], ["C", 0.3333, 0.6667, 0.1831], ["C", 0.3333, 0.1667, 0.1831], ["C", 0.5, 0.5, 0.1831], ["C", 0.6667, 0.8333, 0.1831], ["C", 0.5, 1.0, 0.1831], ["C", 0.6667, 0.3333, 0.1831], ["C", 0.8333, 0.6667, 0.1831], ["C", 0.8333, 0.1667, 0.1831], ["Si", 1.0, 0.5, 0.2256], ["Si", 0.1667, 0.8333, 0.2256], ["Si", 0.0, 0.0, 0.2256], ["Si", 0.1667, 0.3333, 0.2256], ["Si", 0.3333, 0.6667, 0.2256], ["Si", 0.3333, 0.1667, 0.2256], ["Si", 0.5, 0.5, 0.2256], ["Si", 0.6667, 0.8333, 0.2256], ["Si", 0.5, 1.0, 0.2256], ["Si", 0.6667, 0.3333, 0.2256], ["Si", 0.8333, 0.6667, 0.2256], ["Si", 0.8333, 0.1667, 0.2256], ["C", 0.1667, 0.6667, 0.2397], ["C", 0.3333, 0.0, 0.2397], ["C", 0.1667, 0.1667, 0.2397], ["C", 0.3333, 0.5, 0.2397], ["C", 0.5, 0.8333, 0.2397], ["C", 0.5, 0.3333, 0.2397], ["C", 0.6667, 0.6667, 0.2397], ["C", 0.8333, 0.0, 0.2397], ["C", 0.6667, 0.1667, 0.2397], ["C", 0.8333, 0.5, 0.2397], ["C", 0.0, 0.8333, 0.2397], ["C", 0.0, 0.3333, 0.2397], ["H", 0.1667, 0.6667, 0.2636], ["H", 0.3333, 0.0, 0.2636], ["H", 0.1667, 0.1667, 0.2636], ["H", 0.3333, 0.5, 0.2636], ["H", 0.5, 0.8333, 0.2636], ["H", 0.5, 0.3333, 0.2636], ["H", 0.6667, 0.6667, 0.2636], ["H", 0.8333, 0.0, 0.2636], ["H", 0.6667, 0.1667, 0.2636], ["H", 0.8333, 0.5, 0.2636], ["H", 0.0, 0.8333, 0.2636], ["H", 0.0, 0.3333, 0.2636], ["O", 0.1339, 0.3058, 0.6491], ["O", 0.8108, 0.3294, 0.6976], ["O", 0.715, 0.5024, 0.7427], ["O", 0.4788, 0.9794, 0.8158], ["N", 0.0951, 0.6843, 0.9127], ["Al", 0.2103, 0.1607, 0.7746], ["O", 0.8127, 0.191, 0.6494], ["O", 0.3468, 0.9999, 0.6987], ["O", 0.7061, 0.5588, 0.6927], ["O", 0.0174, 0.3938, 0.9159], ["O", 0.5388, 0.0059, 0.9646], ["Al", 0.2472, 0.164, 0.8341], ["N", 0.1644, 0.8669, 0.6512], ["O", 0.7656, 0.9811, 0.8674], ["Al", 0.3075, 0.5635, 0.8671], ["O", 0.8357, 0.7789, 0.7623], ["Si", 0.3317, 0.0042, 0.6631], ["Al", 0.2057, 0.8957, 0.7738], ["Si", 0.6862, 0.0645, 0.8823], ["N", 0.2258, 0.9866, 0.9087], ["Al", 0.5699, 0.4286, 0.7153], ["O", 0.7594, 0.1961, 0.7453], ["O", 0.6813, 0.9464, 0.768], ["O", 0.1774, 0.2856, 0.7538], ["N", 0.8734, 0.4256, 0.833], ["O", 0.6535, 0.3387, 0.9637], ["O", 0.887, 0.8742, 0.9043], ["O", 0.4409, 0.7337, 0.7172], ["Al", 0.8004, 0.687, 0.7251], ["Si", 0.6236, 0.0237, 0.7454], ["O", 0.7776, 0.574, 0.814], ["O", 0.3146, 0.4248, 0.9223], ["Si", 0.0206, 0.7594, 0.675], ["Si", 0.1949, 0.0062, 0.9452], ["O", 0.9311, 0.1953, 0.8181], ["O", 0.0434, 0.988, 0.9612], ["Si", 0.4793, 0.6238, 0.7407], ["O", 0.5776, 0.67, 0.9192], ["O", 0.6642, 0.7473, 0.7188], ["Al", 0.0945, 0.8093, 0.8856], ["O", 0.9566, 0.1546, 0.6959], ["O", 0.5132, 0.4972, 0.6494], ["O", 0.2167, 0.2154, 0.6943], ["Si", 0.5008, 0.397, 0.8782], ["Si", 0.7157, 0.8224, 0.7786], ["N", 0.7788, 0.6327, 0.9562], ["O", 0.2401, 0.0509, 0.7458], ["O", 0.04, 0.0431, 0.7893], ["O", 0.2071, 0.8662, 0.962], ["Si", 0.8239, 0.5446, 0.8498], ["Si", 0.9424, 0.0401, 0.8176], ["Si", 0.6902, 0.0154, 0.9515], ["Al", 0.24, 0.3626, 0.7166], ["Al", 0.6728, 0.64, 0.6635], ["O", 0.2584, 0.908, 0.8585], ["Si", 0.3932, 0.0847, 0.7299], ["N", 0.6233, 0.2736, 0.7896], ["O", 0.8123, 0.4623, 0.916], ["O", 0.6842, 0.3459, 0.6479], ["Al", 0.8148, 0.1712, 0.7071], ["O", 0.5669, 0.6718, 0.7729], ["N", 0.1063, 0.4099, 0.8597], ["Al", 0.0042, 0.3226, 0.9525], ["N", 0.3486, 0.6657, 0.9589], ["N", 0.6461, 0.8014, 0.6597], ["O", 0.8152, 0.2342, 0.8785], ["Al", 0.228, 0.4166, 0.7825], ["N", 0.387, 0.2174, 0.8665], ["O", 0.4668, 0.9902, 0.6493], ["N", 0.7016, 0.8685, 0.9622], ["Al", 0.2562, 0.7303, 0.9336], ["Si", 0.3237, 0.3351, 0.9502], ["Si", 0.363, 0.0594, 0.8814], ["O", 0.8837, 0.4628, 0.7738], ["O", 0.9548, 0.8015, 0.7028], ["Si", 0.4138, 0.6073, 0.9289], ["O", 0.4628, 0.4674, 0.9671], ["Si", 0.823, 0.3428, 0.6622], ["N", 0.6458, 0.9962, 0.7086], ["O", 0.359, 0.7247, 0.8458], ["N", 0.0075, 0.4936, 0.9626], ["Si", 0.1354, 0.5536, 0.6742], ["O", 0.0555, 0.7637, 0.7987], ["N", 0.0409, 0.0445, 0.8494], ["O", 0.5287, 0.25, 0.7245], ["O", 0.3483, 0.1535, 0.6489], ["O", 0.3327, 0.6572, 0.9036], ["N", 0.9861, 0.4784, 0.6501], ["Si", 0.6032, 0.8307, 0.6962], ["O", 0.2608, 0.3035, 0.8075], ["Si", 0.7716, 0.4163, 0.8024], ["N", 0.468, 0.0246, 0.7572], ["Si", 0.977, 0.527, 0.927], ["O", 0.0915, 0.6685, 0.6901], ["Al", 0.2464, 0.6455, 0.73], ["O", 0.6651, 0.4658, 0.8642], ["N", 0.1679, 0.4845, 0.7049], ["Si", 0.0795, 0.1694, 0.6732], ["Si", 0.9999, 0.3673, 0.8283], ["O", 0.9463, 0.6957, 0.8625], ["N", 0.3052, 0.0789, 0.8004], ["O", 0.425, 0.4897, 0.8679], ["O", 0.0154, 0.0251, 0.6515], ["Al", 0.8926, 0.765, 0.8002], ["Al", 0.7149, 0.3379, 0.7492], ["O", 0.1076, 0.4718, 0.8001], ["Si", 0.6896, 0.4626, 0.9381], ["N", 0.3197, 0.1768, 0.9599], ["Al", 0.753, 0.7739, 0.9338], ["N", 0.5077, 0.0183, 0.8745], ["O", 0.6747, 0.0179, 0.9166], ["Si", 0.4758, 0.104, 0.7937], ["O", 0.8672, 0.6898, 0.6495], ["N", 0.185, 0.7357, 0.7545], ["O", 0.5468, 0.3985, 0.9151], ["N", 0.4342, 0.4683, 0.7239], ["N", 0.8392, 0.1684, 0.964], ["O", 0.3165, 0.5716, 0.7593], ["Al", 0.064, 0.6086, 0.7813], ["O", 0.9992, 0.16, 0.8993], ["Si", 0.9884, 0.2963, 0.8857], ["Si", 0.4051, 0.8922, 0.8466], ["Si", 0.9249, 0.0039, 0.88], ["O", 0.2802, 0.6389, 0.6517], ["O", 0.1651, 0.3193, 0.9664], ["N", 0.7983, 0.8658, 0.8125]]}, "definitions": "The barrier for holes is the channel's valence edge less the insulator's, and that for electrons is the insulator's conduction edge less the channel's. By our own rule, the glass's valence edge passes over one filled level for every 20 anions, which in oxides usually puts it 0.2 to 0.7 eV under the highest, and with nitrogen can put it further. Its conduction edge passes over up to as many empty levels that are spread over fewer than ten atoms.", "run_times": ["r²SCAN and HSE06 on the channel's crystal (8 atoms): 8 s on 16 vCPUs (Intel Xeon).", "melt, quench and vibrations of the glass with PET-MAD, 6 runs (123 atoms): 1,863 to 3,898 s each on 4 vCPUs (AMD EPYC).", "r²SCAN relaxation of the glass in the DFT code, 6 runs (123 atoms): 107 to 436 s each on 16 vCPUs (AMD EPYC, Intel Xeon).", "levels of the glass in the DFT code, once with HSE06 and twice with dielectric-dependent PBE0, 6 runs (123 atoms): 166 to 406 s each on 16 vCPUs (AMD EPYC, Intel Xeon).", "melt and quench of the insulator on the channel with PET-MAD, 10 runs (294 atoms): 638 to 1,647 s each on 16 vCPUs (AMD EPYC, Intel Xeon).", "r²SCAN relaxation of the stack in the DFT code, 10 runs (390 atoms): 145 to 636 s each on 16 vCPUs (AMD EPYC, Intel Xeon)."]}